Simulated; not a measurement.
{"formula": "Ca4Al2Si2O11", "space_group": "C2", "property": "spontaneous polarisation and its reversal", "method": {"name": "r²SCAN, by the Berry phase along a path from a relaxed non-polar structure, at 0 K", "program": "The DFT code, with our own scripts for that structure, the path, the branch and the barrier", "known_error": "In our tests on 22 ferroelectric phases, the polarisation at 0 K was typically 28% from the one measured at finite temperature and usually too high, by half or more in all five with barriers under 5 meV per atom. At worst it was 6.6 times the measured one in SrBi₂Ta₂O₉ and 3.5 times in Sn₂P₂S₆, or 1.9 and 2.3 times other published values, which we took up only after seeing those misses. No measurement tests the barrier or the field."}, "notes": ["The polarisation is the change from the reference, a non-polar structure halfway to the reversed crystal, on the one branch that the Berry phase follows over 6 points of a path from there to the crystal, which are interpolated and not relaxed. It is the charge that this route carries, and one that moves other atoms, or turns whole molecules, can give another size or the opposite sign.", "The reference was relaxed with its symmetry held, and is given with its own axes, origin and order of sites.", "The shifts of the crystal's sites run from the reference to the crystal, and are measured from the mean of the O atoms.", "The reference is the top of the path. Another route could be easier.", "The ideal field comes from the path's steepest slope of the energy against the polarisation, with the whole crystal turning over at once. Real crystals switch at far lower fields, by moving the walls between domains, if they don't break down first.", "The remaining notes are on the crystal's structure and ground state.", "The gap in r²SCAN is typically 20 to 30% too narrow, by our tests."], "caution": "Some of these results are doubtful; see the notes after them.", "structure": {"cell": {"a": 9.146, "b": 5.206, "c": 9.125, "beta": 109.52}, "sites": [["Ca", "2a", 0, 0, 0], ["Ca", "2b", 0, 0.5685, 0.5], ["Ca", "4c", 0.2382, 0.5061, 0.2215], ["Al", "4c", 0.1277, 0.507, 0.8793], ["Si", "4c", 0.1095, 0.0157, 0.3389], ["O", "2a", 0, 0.5334, 0], ["O", "4c", 0.0163, 0.7931, 0.7535], ["O", "4c", 0.0203, 0.2893, 0.2812], ["O", "4c", 0.1662, 0.9541, 0.5193], ["O", "4c", 0.2249, 0.2251, 0.9906], ["O", "4c", 0.2483, 0.9957, 0.2622]], "relaxed_in": "r²SCAN", "starting_structure": "a calculated one from the Materials Cloud three-dimensional crystals database, as copied in the data set Massive Atomic Diversity"}, "values": {"spontaneous_polarisation_μC_per_cm2": 9.2, "switching_barrier_upper_bound_meV_per_atom": 8.0, "polar_well_depth_upper_bound_meV_per_atom": 8.0, "ideal_switching_field_upper_bound_MV_per_cm": 20.0, "its_components_along_the_axes_μC_per_cm2": {"b": 9.2}, "quanta_between_branches_μC_per_cm2": {"b": 40.7}, "shifts_along_the_polarisation_Å": {"Ca1": -0.02, "Ca2": 0.33, "Ca3": 0.01, "Al": 0.01, "Si": 0.06, "O1": 0.15, "O2": 0.19, "O3": 0.19, "O4": -0.26, "O5": -0.15, "O6": -0.05}, "reference_band_gap_eV": 5.19, "reference_energy_above_the_crystal_meV_per_atom": 8.0, "reference_structure": {"space_group": "R-3m", "cell": {"a": 5.239, "c": 25.83}, "sites": [["Ca", "3a", 0, 0, 0], ["Ca", "3b", 0, 0, 0.5], ["Ca", "6c", 0, 0, 0.2396], ["Al", "6c", 0, 0, 0.1261], ["Si", "6c", 0, 0, 0.3865], ["O", "6c", 0, 0, 0.3253], ["O", "9d", 0.5, 0, 0.5], ["O", "18h", 0.1655, 0.8345, 0.588]]}}, "ground_state": {"method": "r²SCAN", "program": "dft", "energy_above_hull_meV_per_atom": 34, "magnetic_order": "none"}, "notes_on_the_results": {"notes": ["The path has a gap at every point that was calculated.", "The search went on to far references, which take a large shear, or a shift of over 1.2 Å for some atom or 0.56 Å as a root mean square, but any that DFT was given couldn't be relaxed, or changed too far as it relaxed."]}, "run_times": {"this_property": ["r²SCAN relaxation, 3 runs (19 atoms): from 6 s (45 k-points, 2 steps) to 9 s (64 k-points, 8 steps) on 16 vCPUs (AMD EPYC), summing to 23 s.", "r²SCAN relaxation, 2 runs (19 atoms): 40 s (45 k-points, 18 steps) and 45 s (48 k-points, 16 steps) on 4 vCPUs (AMD EPYC).", "r²SCAN single point, 3 runs (19 atoms): from 9 s (196 k-points) to 34 s (160 k-points) on 4 vCPUs, summing to 77 s.", "r²SCAN single point with band energies, 2 runs (19 atoms, 49 k-points): 5 s (bands at 7 k-points) and 11 s (bands at 35 k-points) on 4 vCPUs.", "r²SCAN single point with Berry-phase polarisation, 6 runs (19 atoms, 5×5×5 k-mesh): 15 to 32 s each on 4 vCPUs (AMD EPYC), summing to 2.9 min.", "The learned potential PET-OMat, screening of polarisation-switching paths (19 atoms, 2 paths): 21 s on 4 vCPUs (AMD EPYC).", "Together these used 31 vCPU-minutes."]}}